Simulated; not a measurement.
{"formula": "CsEuTe3O8", "space_group": "P-1", "property": "electric field gradients and quadrupole couplings", "method": {"name": "r²SCAN", "program": "dft", "known_error": "In our tests on 74 crystals, none a known magnet or with a U, 83 quadrupole couplings lay typically 10% from the measured ones, but small ones can be far off, and in four salts with nearly degenerate d orbitals Fe's Mössbauer splittings were mostly 1.6 to 3 times too large."}, "notes": ["The gradients are for atoms at rest. Vzz is the tensor's principal value of largest size. A coupling is the size of eQVzz/h, for the isotope's tabulated quadrupole moment Q (Stone, IAEA, INDC(NDS)-0833, 2021). A site's number counts its element's sites in the structure's order.", "Spin–orbit coupling is left out, which can move the gradients at and beside Eu and Te. In our tests it moved some heavy elements' by next to nothing, and Bi's in Bi₂Se₃ by over half.", "The gradients are those of the magnetic state, whose order, uneven filling of the orbitals or slight distortion can give a site a gradient or an asymmetry that the structure's symmetry forbids. Where it makes a site's atoms differ, the largest is given. An NQR line leaves out the hyperfine field of that order, which would split it.", "The remaining notes are on the crystal's structure and ground state.", "r²SCAN puts Eu's filled 4f levels too high, which narrows the gap of a compound of divalent Eu or closes it, and its volume can be 5% too small. It also binds trivalent Eu too weakly, by about 0.6 eV for each Eu atom beyond its usual error, in our test against measurement.", "Beside the open 4f shell of trivalent Ce, Eu or Yb, the gap in r²SCAN usually opens at the 4f levels, and was 4 to 8 times too narrow in our tests on five oxides.", "r²SCAN can choose the wrong magnetic order, or give one to a crystal that really has none."], "caution": "Some of these results are doubtful; see the notes after them.", "structure": {"cell": {"a": 7.397, "b": 7.431, "c": 10.662, "alpha": 69.71, "beta": 70.32, "gamma": 61.19}, "sites": [["Cs", "2i", 0.1431, 0.1407, 0.5722], ["Eu", "1a", 0, 0, 0], ["Eu", "1h", 0.5, 0.5, 0.5], ["Te", "2i", 0.0836, 0.5449, 0.8233], ["Te", "2i", 0.4259, 0.9622, 0.1813], ["Te", "2i", 0.4443, 0.4301, 0.1789], ["O", "2i", 0.0502, 0.2981, 0.8539], ["O", "2i", 0.1643, 0.6007, 0.6342], ["O", "2i", 0.1921, 0.9608, 0.1506], ["O", "2i", 0.273, 0.2518, 0.2156], ["O", "2i", 0.301, 0.8043, 0.8541], ["O", "2i", 0.3782, 0.3942, 0.8511], ["O", "2i", 0.4012, 0.8406, 0.3665], ["O", "2i", 0.4018, 0.39, 0.3662]], "relaxed_in": "r²SCAN", "starting_structure": "a guess, made by putting other elements into another crystal's structure, and relaxing or resizing it with learned potentials"}, "values": {"sites": {"Cs": {"Vzz_1e21_V_per_m2": -8.19, "asymmetry": 0.06, "isotope": "133Cs", "quadrupole_coupling_size_MHz": 0.679, "highest_NQR_line_MHz": 0.145}, "Eu1": {"Vzz_1e21_V_per_m2": null}, "Eu2": {"Vzz_1e21_V_per_m2": null}, "Te1": {"Vzz_1e21_V_per_m2": -48.8, "asymmetry": 0.53}, "Te2": {"Vzz_1e21_V_per_m2": -49.3, "asymmetry": 0.56}, "Te3": {"Vzz_1e21_V_per_m2": -51.3, "asymmetry": 0.68}, "O1": {"Vzz_1e21_V_per_m2": 10.8, "asymmetry": 0.12, "Vzz_axis": "towards a neighbouring Te", "isotope": "17O", "quadrupole_coupling_size_MHz": 6.68, "highest_NQR_line_MHz": 2.0}, "O2": {"Vzz_1e21_V_per_m2": 11.1, "asymmetry": 0.09, "Vzz_axis": "towards a neighbouring Te", "isotope": "17O", "quadrupole_coupling_size_MHz": 6.88, "highest_NQR_line_MHz": 2.06}, "O3": {"Vzz_1e21_V_per_m2": 10.7, "asymmetry": 0.11, "Vzz_axis": "towards a neighbouring Te", "isotope": "17O", "quadrupole_coupling_size_MHz": 6.64, "highest_NQR_line_MHz": 1.99}, "O4": {"Vzz_1e21_V_per_m2": -8.25, "asymmetry": 0.87, "Vzz_axis": "at 85° to its shortest bond (to Te)", "isotope": "17O", "quadrupole_coupling_size_MHz": 5.11, "highest_NQR_line_MHz": 1.38}, "O5": {"Vzz_1e21_V_per_m2": 11.1, "asymmetry": 0.14, "Vzz_axis": "towards a neighbouring Te", "isotope": "17O", "quadrupole_coupling_size_MHz": 6.85, "highest_NQR_line_MHz": 2.05}, "O6": {"Vzz_1e21_V_per_m2": -7.8, "asymmetry": 0.94, "Vzz_axis": "at 86° to its shortest bond (to Te)", "isotope": "17O", "quadrupole_coupling_size_MHz": 4.83, "highest_NQR_line_MHz": 1.29}, "O7": {"Vzz_1e21_V_per_m2": 11.3, "asymmetry": 0.2, "Vzz_axis": "towards a neighbouring Te", "isotope": "17O", "quadrupole_coupling_size_MHz": 6.97, "highest_NQR_line_MHz": 2.07}, "O8": {"Vzz_1e21_V_per_m2": 11.5, "asymmetry": 0.21, "Vzz_axis": "towards a neighbouring Te", "isotope": "17O", "quadrupole_coupling_size_MHz": 7.09, "highest_NQR_line_MHz": 2.11}}}, "ground_state": {"method": "r²SCAN", "program": "dft", "energy_above_hull_meV_per_atom": 0, "magnetic_order": "ferromagnetic", "kind_of_order_is_decided_in_this_method": false}, "notes_on_the_results": {"notes": ["In 10²¹ V/m², Vzz comes out as +2.1 (asymmetry 0.97) at Eu1 and +5.57 (asymmetry 0.15) at Eu2. That isn't given as a value, since the f shell isn't half full, and this calculation can't be relied on for which of its orbitals are filled.", "By Löwdin's projections, O2's p orbital along the axis of Vzz holds 1.45 electrons, and the two across it 1.76 each on average; O7's p orbital along the axis of Vzz holds 1.45 electrons, and the two across it 1.77 each on average; O8's p orbital along the axis of Vzz holds 1.45 electrons, and the two across it 1.77 each on average. These counts move charge from anions to cations, so they compare only between sites with like neighbours, and to about 0.03 electron. In our tests such counts followed large changes of a gradient, but not always those of about 10%.", "Where the asymmetry is near 1, Vzz's sign and axis say little.", "The remaining notes are on the crystal's structure and ground state.", "The crystal's relaxation began in space group R-3 with 26 atoms in the primitive cell, and didn't keep that symmetry.", "Its Eu has a moment of about 6 μB, which marks it as trivalent, or nearly so. The real trivalent ion has no moment in its ground state, since its orbital moment, which is left out here, cancels its spin. r²SCAN also puts its one empty majority-spin 4f level at or just above the Fermi level, which closes any real gap or makes it far too narrow.", "The magnetic order is undecided, since the lowest states are too close to rank with confidence."]}, "run_times": {"this_property": ["r²SCAN single point with electric field gradients (26 atoms, 100 k-points, spin-polarised): 9.7 min on 32 vCPUs (Intel Xeon).", "r²SCAN single point (26 atoms, 100 k-points, spin-polarised): 9.0 min on 32 vCPUs (Intel Xeon).", "Together these used 10 vCPU-hours."]}}